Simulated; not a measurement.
{"material": "amorphous SiO₂/largely crystalline HfO₂ with an oxide layer of 50% Ba and 50% Nd", "family": "dipole layers between amorphous silica and largely crystalline hafnia", "design": {"dopant": "Ba", "codopant": "Nd", "share": 50}, "added_cations_1e14_per_cm2": {"Ba": 3.63, "Nd": 3.63}, "method": "Learned potentials made this structure. NEP89 quenched the two films, and PET-MAD relaxed them, and then, with every mass set to 25 u, melted the middle of the stack at 5000 K, held it at 3200 K for 4.5 ps, cooled it to 1400 K in 9 ps and then to 100 K, and relaxed it. r²SCAN in our DFT code at 500 eV (PAW, Γ point, dipole correction) then relaxed it for up to 12 steps, towards 0.12 eV/Å. Atoms tagged 0 stayed where the potentials put them, and those tagged 2 moved as one body. The undoped stacks' and crystalline oxides' values were calculated beforehand in our DFT code, with the same PAW files. A threshold shift is the vacuum step of a blank, which is the same stack with a layer of HfO₂, less this stack's. The learned potential is poor for open 4f shells, so it melted La in place of Nd, and only the DFT relaxation tells the two apart. There Nd is trivalent, with its 4f electrons held in the core, so their levels are left out of the gap.", "check_against_measurements": "This method missed its check: for six elements, differences between mean shifts were 0.32 V off, where 0.25 was allowed and predicting no change gives 0.44. That supports a large change's direction, and not its size. The other quantities are unchecked. No measured shift was compared for Ba. No measured shift was compared for Nd.", "limits": "There is no silicon channel, gate metal or fixed charge, and the layer was put at the interface by hand. The potentials have no explicit long-range electrostatics. PET-MAD's energies favour large dipoles more than r²SCAN's do, so it probably exaggerates differences between layers. The slab's free faces can set its gap. The melt's height is fixed by an assumed volume for each oxide, which the added thickness mostly repeats.", "note": "This is one small glass. Its step scatters from glass to glass by 0.6 to 1.2 V, depending on the layer, so only the mean of many is a prediction. A state's shares are as our DFT code divides it among the atoms, and another division would give other shares.", "caution": "Some of these results are doubtful; see the notes after them.", "zero_of_the_shifts": "The blank only adds HfO₂ to HfO₂, which should shift nothing, yet its vacuum step lies 0.26 ± 0.05 V from that of the stack with no layer, for an unknown cause. So the zero of these shifts is unsure by about that much, and those from the blank were mostly more negative than the measured ones.", "threshold_shift_of_all_cells_V": {"mean": -1.04, "standard_error": 0.076, "cells": 128, "mean_from_the_stack_with_no_layer": -0.775}, "r2SCAN": {"vacuum_step_hafnia_less_silica_eV": -1.137, "slab_gap_eV": 3.899, "highest_filled_state_shares": {"O": 0.95, "Si": 0.02, "Hf": 0.0, "Nd": 0.01, "Ba": 0.01}, "lowest_empty_state_shares": {"O": 0.42, "Si": 0.0, "Hf": 0.57, "Nd": 0.01, "Ba": 0.0}, "threshold_shift_V": 0.389, "largest_force_left_eV_per_angstrom": 0.092, "dopants": {"Ba": {"effective_coordination_number": 4.66, "oxygen_bond_angstrom": 2.667, "share_of_its_oxygens_on_Si": 0.68, "share_of_its_oxygens_on_Hf": 0.58}, "Nd": {"effective_coordination_number": 5.32, "oxygen_bond_angstrom": 2.376, "share_of_its_oxygens_on_Si": 0.42, "share_of_its_oxygens_on_Hf": 0.63}}, "Si_O_Si_bridges": 40, "oxygens_on_one_Si": 16, "O_O_bonds": 0}, "structure_from_the_learned_potentials": {"cell_angstrom": [10.5, 10.5, 29.0], "elements": "O Si Si O Si Si O O O O O O O O Si Si O Si O O Si O Si O O O O O O O O O Si Si Si Si O Si O O O O O O O O O Si Si Si O O Si O Si Si Si O O Si O Si O O O O O O O O Si O O O O Hf O Hf Hf O O Hf O O Hf O O O O O O O O O Hf O O O O Hf Hf O Hf Hf Hf O O Hf O Hf O O Hf Hf Hf O Hf O Hf Hf O Hf O O O O O O O O O O O O Hf O O Hf O O Hf Hf O O Nd Ba Ba Nd O O Nd O O O Ba O O O Ba Nd O O", "tags": "001111010100100111101010100001111000001110011111100001000101111000001001212112212111211222221112121212211222212222211212111111122121111222211212111111111111111111", "positions_angstrom": [[3.792, 8.636, 7.487], [7.759, 6.128, 5.754], [9.78, 1.232, 9.327], [3.217, 1.022, 14.052], [10.405, 8.823, 8.724], [1.63, 10.226, 10.623], [2.529, 9.743, 5.558], [4.183, 4.961, 9.69], [0.84, 8.974, 7.361], [9.647, 7.396, 8.794], [9.82, 1.981, 7.889], [0.315, 0.647, 5.869], [0.906, 8.865, 10.042], [5.934, 2.507, 5.463], [5.158, 8.145, 8.228], [1.746, 7.735, 14.846], [5.93, 0.563, 15.283], [3.177, 1.244, 8.85], [4.139, 3.449, 11.887], [5.305, 6.587, 7.846], [7.596, 4.979, 13.281], [7.894, 6.068, 7.365], [5.972, 9.527, 10.878], [7.062, 10.428, 5.417], [7.09, 8.653, 11.598], [6.581, 5.103, 5.305], [7.075, 1.338, 7.615], [5.059, 8.904, 5.18], [7.426, 7.683, 5.345], [5.146, 8.517, 9.797], [1.898, 9.913, 12.168], [6.512, 0.249, 9.901], [9.031, 3.824, 10.821], [0.003, 4.905, 5.892], [1.467, 10.311, 6.642], [2.9, 5.617, 5.687], [6.392, 8.9, 7.485], [5.436, 4.038, 5.771], [5.801, 2.75, 9.873], [4.349, 9.039, 16.065], [8.865, 2.259, 10.221], [0.161, 3.307, 5.739], [8.515, 2.015, 5.566], [5.092, 10.226, 12.062], [0.517, 0.865, 13.691], [0.628, 0.977, 10.255], [3.058, 2.676, 9.606], [7.48, 0.086, 15.502], [6.08, 1.428, 8.903], [7.073, 1.446, 5.997], [10.377, 5.223, 7.491], [4.625, 1.343, 8.195], [3.629, 8.592, 5.851], [8.779, 4.929, 9.6], [6.535, 8.962, 5.846], [9.963, 1.967, 6.269], [4.356, 5.309, 8.11], [8.592, 6.256, 13.35], [9.2, 5.596, 5.171], [4.362, 3.421, 10.312], [3.048, 0.055, 9.941], [1.923, 0.128, 13.666], [9.423, 10.138, 8.957], [1.372, 5.433, 5.219], [4.016, 4.548, 5.1], [2.956, 5.472, 7.312], [5.168, 4.098, 7.386], [2.117, 0.875, 7.716], [8.175, 0.292, 14.052], [3.246, 7.139, 5.279], [9.157, 5.873, 8.344], [10.444, 4.057, 11.487], [4.28, 7.374, 23.9], [2.942, 6.84, 18.889], [0.783, 10.188, 23.856], [6.102, 9.788, 19.667], [0.548, 6.2, 19.516], [0.782, 3.568, 22.366], [4.283, 8.82, 22.378], [2.252, 4.127, 18.081], [6.034, 4.983, 21.884], [2.476, 5.118, 19.748], [7.657, 3.821, 20.209], [5.968, 7.999, 18.402], [4.282, 3.568, 22.368], [0.456, 0.896, 19.487], [7.608, 9.091, 16.164], [6.034, 10.233, 21.894], [0.781, 4.934, 23.841], [7.78, 10.188, 23.855], [7.784, 4.935, 23.841], [2.532, 4.982, 21.885], [7.815, 0.723, 19.672], [1.226, 2.028, 16.459], [2.395, 10.301, 19.746], [7.78, 2.13, 23.896], [6.218, 4.419, 17.873], [7.78, 7.375, 23.899], [2.441, 9.258, 18.045], [6.031, 6.23, 23.471], [9.504, 5.967, 15.214], [4.28, 2.128, 23.899], [0.782, 8.822, 22.381], [1.072, 2.501, 18.353], [8.031, 7.668, 17.597], [2.533, 2.453, 22.083], [9.532, 7.707, 22.089], [7.782, 8.821, 22.38], [9.531, 10.234, 21.899], [6.267, 5.168, 19.703], [6.031, 7.707, 22.088], [2.531, 10.234, 21.896], [9.531, 6.229, 23.471], [9.53, 0.986, 23.48], [2.532, 6.23, 23.471], [2.857, 1.448, 18.766], [9.553, 4.848, 19.655], [0.782, 2.13, 23.895], [9.458, 10.097, 19.814], [6.031, 0.983, 23.478], [0.825, 8.924, 20.216], [0.91, 7.716, 18.234], [0.222, 4.493, 14.924], [5.565, 0.546, 18.257], [9.921, 6.72, 17.102], [7.978, 4.112, 14.681], [7.819, 8.802, 20.279], [9.531, 2.455, 22.085], [4.286, 10.186, 23.852], [6.082, 5.415, 13.687], [4.283, 4.934, 23.841], [4.217, 9.328, 20.258], [9.641, 3.472, 18.215], [0.83, 3.749, 20.266], [4.115, 7.708, 17.417], [9.533, 4.982, 21.883], [6.03, 2.454, 22.084], [7.78, 3.569, 22.366], [2.532, 7.708, 22.088], [4.371, 4.408, 20.132], [6.105, 4.855, 15.786], [2.532, 0.985, 23.478], [8.012, 6.2, 19.188], [0.782, 7.374, 23.9], [9.848, 2.266, 14.976], [2.654, 4.474, 15.654], [5.285, 8.069, 13.854], [7.241, 2.245, 18.145], [2.014, 7.284, 16.418], [9.644, 8.896, 18.202], [5.317, 1.745, 13.312], [1.966, 9.358, 14.704], [8.3, 1.16, 16.46], [7.802, 4.038, 11.946], [1.978, 5.253, 11.87], [5.033, 3.232, 15.404], [7.612, 6.32, 16.155], [0.17, 7.476, 14.487], [9.3, 9.004, 12.663], [3.778, 0.655, 16.561], [4.692, 6.197, 16.23], [2.689, 6.862, 13.869]]}, "structure_after_r2SCAN": {"cell_angstrom": [10.5, 10.5, 29.0], "elements": "O Si Si O Si Si O O O O O O O O Si Si O Si O O Si O Si O O O O O O O O O Si Si Si Si O Si O O O O O O O O O Si Si Si O O Si O Si Si Si O O Si O Si O O O O O O O O Si O O O O Hf O Hf Hf O O Hf O O Hf O O O O O O O O O Hf O O O O Hf Hf O Hf Hf Hf O O Hf O Hf O O Hf Hf Hf O Hf O Hf Hf O Hf O O O O O O O O O O O O Hf O O Hf O O Hf Hf O O Nd Ba Ba Nd O O Nd O O O Ba O O O Ba Nd O O", "tags": "001111010100100111101010100001111000001110011111100001000101111000001001212112212111211222221112121212211222212222211212111111122121111222211212111111111111111111", "positions_angstrom": [[3.792, 8.636, 7.487], [7.759, 6.128, 5.754], [9.768, 1.183, 9.299], [3.158, 0.967, 13.948], [10.404, 8.804, 8.706], [1.643, 10.19, 10.579], [2.529, 9.743, 5.558], [4.186, 4.961, 9.689], [0.84, 8.974, 7.361], [9.653, 7.379, 8.802], [9.82, 1.981, 7.889], [0.315, 0.647, 5.869], [0.926, 8.833, 9.993], [5.934, 2.507, 5.463], [5.158, 8.145, 8.228], [1.752, 7.65, 14.595], [5.88, 0.452, 15.111], [3.177, 1.256, 8.841], [4.1, 3.401, 11.873], [5.305, 6.587, 7.846], [7.549, 4.878, 13.084], [7.894, 6.068, 7.365], [5.987, 9.503, 10.83], [7.062, 10.428, 5.417], [7.125, 8.619, 11.498], [6.581, 5.103, 5.305], [7.075, 1.338, 7.615], [5.059, 8.904, 5.18], [7.426, 7.683, 5.345], [5.125, 8.498, 9.789], [1.931, 9.816, 12.099], [6.513, 0.23, 9.864], [8.995, 3.744, 10.726], [0.003, 4.905, 5.892], [1.467, 10.311, 6.642], [2.9, 5.617, 5.687], [6.392, 8.9, 7.485], [5.436, 4.038, 5.771], [5.786, 2.738, 9.874], [4.333, 8.852, 15.765], [8.811, 2.173, 10.168], [0.161, 3.307, 5.739], [8.515, 2.015, 5.566], [5.095, 10.162, 12.007], [0.455, 0.799, 13.469], [0.617, 0.924, 10.217], [3.043, 2.698, 9.568], [7.443, 0.019, 15.249], [6.077, 1.427, 8.899], [7.073, 1.446, 5.997], [10.377, 5.223, 7.491], [4.625, 1.343, 8.195], [3.629, 8.592, 5.851], [8.757, 4.884, 9.543], [6.535, 8.962, 5.846], [9.963, 1.967, 6.269], [4.356, 5.309, 8.11], [8.536, 6.162, 13.114], [9.2, 5.596, 5.171], [4.349, 3.415, 10.307], [3.061, 0.067, 9.927], [1.863, 0.07, 13.566], [9.407, 10.101, 8.912], [1.372, 5.433, 5.219], [4.016, 4.548, 5.1], [2.956, 5.472, 7.312], [5.168, 4.098, 7.386], [2.117, 0.875, 7.716], [8.093, 0.366, 13.799], [3.246, 7.139, 5.279], [9.157, 5.873, 8.344], [10.404, 3.971, 11.391], [4.272, 7.167, 23.537], [2.919, 6.671, 18.595], [0.775, 9.982, 23.492], [6.093, 9.62, 19.33], [0.534, 6.01, 19.194], [0.774, 3.362, 22.002], [4.275, 8.613, 22.015], [2.238, 3.949, 17.718], [6.026, 4.777, 21.52], [2.464, 4.927, 19.389], [7.652, 3.627, 19.859], [5.97, 7.853, 18.063], [4.274, 3.361, 22.004], [0.461, 0.715, 19.166], [7.628, 8.982, 15.796], [6.026, 10.026, 21.53], [0.773, 4.727, 23.477], [7.772, 9.981, 23.491], [7.776, 4.728, 23.477], [2.524, 4.775, 21.521], [7.806, 0.548, 19.388], [1.154, 1.837, 16.139], [2.377, 10.129, 19.402], [7.772, 1.923, 23.533], [6.244, 4.194, 17.573], [7.772, 7.168, 23.535], [2.455, 9.098, 17.713], [6.023, 6.023, 23.107], [9.502, 5.823, 14.937], [4.272, 1.921, 23.535], [0.774, 8.615, 22.017], [1.056, 2.321, 18.017], [8.015, 7.543, 17.287], [2.525, 2.247, 21.72], [9.524, 7.5, 21.725], [7.774, 8.614, 22.016], [9.523, 10.027, 21.535], [6.265, 4.992, 19.374], [6.023, 7.5, 21.724], [2.523, 10.028, 21.532], [9.523, 6.022, 23.107], [9.522, 0.78, 23.116], [2.524, 6.023, 23.107], [2.844, 1.276, 18.421], [9.535, 4.667, 19.288], [0.774, 1.923, 23.531], [9.45, 9.933, 19.457], [6.023, 0.776, 23.114], [0.81, 8.735, 19.858], [0.897, 7.538, 17.93], [0.199, 4.34, 14.653], [5.55, 0.411, 17.962], [9.903, 6.538, 16.823], [7.972, 4.007, 14.466], [7.824, 8.605, 19.901], [9.523, 2.248, 21.721], [4.278, 9.979, 23.489], [6.035, 5.285, 13.476], [4.275, 4.727, 23.477], [4.21, 9.134, 19.899], [9.605, 3.283, 17.86], [0.813, 3.554, 19.902], [4.087, 7.548, 17.129], [9.525, 4.775, 21.519], [6.022, 2.248, 21.72], [7.772, 3.362, 22.002], [2.524, 7.501, 21.725], [4.362, 4.217, 19.775], [6.084, 4.702, 15.552], [2.524, 0.778, 23.114], [7.986, 6.018, 18.846], [0.774, 7.168, 23.536], [9.78, 2.166, 14.768], [2.647, 4.274, 15.286], [5.374, 7.911, 13.652], [7.207, 2.073, 17.898], [2.004, 7.11, 16.134], [9.649, 8.759, 17.834], [5.271, 1.658, 13.193], [1.849, 9.298, 14.606], [8.284, 1.05, 16.236], [7.729, 3.924, 11.777], [1.904, 5.267, 11.68], [5.02, 3.084, 15.155], [7.576, 6.21, 15.874], [0.2, 7.304, 14.19], [9.309, 8.997, 12.571], [3.764, 0.456, 16.307], [4.654, 6.004, 15.996], [2.736, 6.875, 13.585]]}, "notes_on_the_results": {"known_limit": "Where our DFT code holds a lanthanide's 4f shell in the core, it uses pslibrary's PAW files with an added f projector. That projector was set by agreement with VASP, so a repeat in VASP isn't wholly independent. "}, "run_times": ["melt and quench of 2 cells with the learned potential PET-MAD, 64 runs (162 atoms): 2,136 to 4,537 s each on 4 vCPUs (AMD EPYC, Intel Xeon).", "r²SCAN relaxation in our DFT code, 128 runs (162 atoms): 134 to 1,223 s each on 16 vCPUs (AMD EPYC, Intel Xeon).", "HSE06 single point in our DFT code, 4 runs (162 atoms): 414 to 756 s each on 16 vCPUs (AMD EPYC, Intel Xeon)."]}